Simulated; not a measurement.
{"material": "SrHf₀.₂₅Sn₀.₇₅O₃/PbHfO₃ on SrHf₀.₂₅Sn₀.₇₅O₃(001)", "family": "junctions of perovskite oxides", "design": {"substrate": "SrHf0.25Sn0.75O3", "face": "001", "first": "SrHf0.25Sn0.75O3", "second": "PbHfO3"}, "junction": "SrHf₀.₂₅Sn₀.₇₅O₃/PbHfO₃ on SrHf₀.₂₅Sn₀.₇₅O₃(001)", "structure": "perovskite", "substrate": "SrHf₀.₂₅Sn₀.₇₅O₃", "face": "(001)", "method": {"program": "dft", "version": "0.2.0 for most permittivities and relaxations of superlattices", "settings": "PAW at 520 eV. Each layer is relaxed in r²SCAN as a strained bulk crystal. Its band edges are those of a dielectric-dependent hybrid, which is PBE0 with its share of exact exchange set once to the inverse of the layer's electronic permittivity in r²SCAN. r²SCAN adds the shifts from a finer k-mesh and from spin–orbit coupling. The potentials at the atoms of an r²SCAN superlattice line up the two layers, whose middles are held while the interfaces relax, and the barriers are the mean of its two interfaces'."}, "check_against_measurements": {"summary": "The barrier for holes was compared with five measured junctions (Schafranek et al., 2011; Treske et al., 2015; Baniecki et al., 2017; Kim et al., 2019; Hoffmann et al., 2026), which are too few for a verdict. Two of the five are photoemission values that their authors think 0.3 and 0.4 eV too small, and two more junctions were left out since laboratories disagree. Its mean error was 0.58 eV in a value, more than the measured values' mean size of 0.34 eV, and 0.43 eV in a change between two junctions, which beats predicting no change (0.73 eV) only through one of the five. Two barriers calculated as 1.1 eV were measured as 0.16 and 0.30 eV, and one calculated as −0.54 eV as 0.15 eV. HSE06, which hadn't been chosen beforehand, did better on the same five, with 0.37 eV in a value and 0.16 eV in a change. The barrier for electrons did worse than predicting no change, with a mean error of 1.2 eV on six junctions, whose values were derived from valence offsets and gaps, or from tunnelling fits that their authors call underestimates (Kim et al., 2017 and 2019; Cho et al., 2021). Alloys and the gaps are unchecked.", "properties": {"barrier for holes": {"bar": "missed, with too few cases, an error in a change of 0.43 eV, against a bar of 0.35 and 0.73 for predicting no change, and an error in a value of 0.58 eV, against a bar of 0.17", "least_change_taken_as_resolved": "0.75 eV"}}, "failed": {"barrier for electrons": "an error in a change of 0.83 eV, against a bar of 0.13 and 0.27 for predicting no change"}}, "warnings": "An alloy is one small ordered cell, the interfaces are undoped, and the atoms don't vibrate. Whether a layer could be grown, or would relax its strain, separate or take another structure, is untested. Each bulk layer keeps a centre of inversion, so a ferroelectric is calculated unpolarised. The superlattice's free planes can polarise. In five junctions with a titanate, barring their moves in the plane changed the r²SCAN line-up by up to 0.05 eV. Relaxed in the DFT code's r²SCAN, eleven alloys' lattice constants lay from 0.1% below to 0.8% above the interpolated ones, so an alloy's strains can be out by that much. Two B cations in equal amounts are in rock-salt order, whose gap may be far from a random alloy's. The layers share an AO plane at one interface and a BO₂ plane at the other, and the barriers are the mean of the two. Those planes leave no charge even where the cations' valences differ, so any electron gas is left out.", "definitions": "The barrier for electrons is the second layer's conduction edge less the first's, and that for holes is the first's valence edge less the second's. Of the four methods, the last is the result, and the only one that the check against measurements speaks of. The substrate only sets the lattice in the plane. Strain is positive under tension, against a lattice that in an alloy is interpolated linearly between calculated ones.", "barriers_from_the_first_layer_into_the_second_eV": {"r²SCAN": {"electrons": 0.233, "holes": -0.631}, "HSE06": {"electrons": 0.194, "holes": -0.985}, "dielectric-dependent hybrid": {"electrons": -0.021, "holes": -1.385}, "that hybrid with spin–orbit coupling": {"electrons": -0.404, "holes": -1.379}}, "calculated_alignment": "straddling (type I)", "layers": [{"material": "SrHf₀.₂₅Sn₀.₇₅O₃", "is_an_ordered_model_of_an_alloy": true, "strains_along_the_cell_vectors_in_the_plane_percent": [0.0, 0.0], "principal_strains_in_the_plane_percent": [0.0, 0.0], "strain_along_the_growth_percent": -0.08, "mean_bonds_A": {"Hf–O": 2.071, "Sn–O": 2.061}, "mean_B_O_B_angles_degrees": {"in the plane": 158.9, "across the plane": 158.4}, "electronic_permittivity_r2scan": 3.95, "share_of_exact_exchange": 0.253, "orbitals_of_the_edges_r2scan": {"valence": {"O 2p": 0.992, "Sr 4p": 0.005}, "conduction": {"O 2s": 0.238, "O 2p": 0.192, "Hf 6s": 0.03, "Sn 5s": 0.408, "Sr 4s": 0.008, "Sr 5s": 0.116}}, "gap_eV": {"r²SCAN": 3.542, "HSE06": 4.501, "dielectric-dependent hybrid": 5.27, "that hybrid with spin–orbit coupling": 5.275}, "structure_before_relaxing_A": {"symbols": ["O", "O", "O", "O", "O", "O", "O", "O", "O", "O", "O", "O", "Hf", "Sn", "Sn", "Sn", "Sr", "Sr", "Sr", "Sr"], "cell": [[5.737, 0.0, 0.0], [0.0, 5.737, 0.0], [0.0, 0.0, 8.114]], "positions": [[1.290825, 1.577675, -0.202834], [4.159325, 1.290825, 0.202834], [1.577675, 4.446175, -0.202834], [4.446175, 4.159325, 0.202834], [0.286873, 0.0, 2.0285], [2.581627, 2.8685, 2.0285], [1.290825, 1.577675, 4.259834], [4.159325, 1.290825, 3.854166], [1.577675, 4.446175, 4.259834], [4.446175, 4.159325, 3.854166], [-0.286873, 0.0, 6.0855], [3.155373, 2.8685, 6.0855], [0.0, 0.0, 0.0], [2.8685, 2.8685, 0.0], [0.0, 0.0, 4.057], [2.8685, 2.8685, 4.057], [2.8685, 0.0, 2.0285], [0.0, 2.8685, 2.0285], [2.8685, 0.0, 6.0855], [0.0, 2.8685, 6.0855]]}, "structure_after_relaxing_A": {"symbols": ["O", "O", "O", "O", "O", "O", "O", "O", "O", "O", "O", "O", "Hf", "Sn", "Sn", "Sn", "Sr", "Sr", "Sr", "Sr"], "cell": [[5.737, 0.0, 0.0], [0.0, 5.737, 0.0], [-0.002898, 0.020313, 8.107641]], "positions": [[1.261672, 1.636089, 7.839307], [4.118407, 1.262455, 0.270768], [1.615695, 4.494858, 7.836873], [4.47243, 4.121224, 0.268334], [0.362141, 0.069148, 2.039639], [2.472815, 2.955876, 2.034289], [1.25512, 1.622931, 4.344027], [4.120601, 1.267154, 3.756152], [1.613501, 4.490159, 4.35149], [4.478982, 4.134382, 3.763615], [5.371961, -0.048835, 6.068003], [3.261287, 2.801437, 6.073352], [-0.0, 0.0, -0.0], [2.8685, 2.8685, -0.0], [-0.001449, 0.010157, 4.053821], [2.867051, 2.878657, 4.053821], [2.891569, -0.14136, 2.036528], [-0.037543, 2.735175, 2.0393], [2.842533, 0.161673, 6.071113], [0.034645, 3.022138, 6.068342]]}}, {"material": "PbHfO₃", "is_an_ordered_model_of_an_alloy": false, "strains_along_the_cell_vectors_in_the_plane_percent": [-1.32, -1.32], "principal_strains_in_the_plane_percent": [-1.32, -1.32], "strain_along_the_growth_percent": 1.13, "mean_bonds_A": {"Hf–O": 2.081}, "mean_B_O_B_angles_degrees": {"in the plane": 157.2, "across the plane": 161.6}, "electronic_permittivity_r2scan": 5.78, "share_of_exact_exchange": 0.173, "orbitals_of_the_edges_r2scan": {"valence": {"O 2p": 0.758, "Pb 6s": 0.234}, "conduction": {"O 2s": 0.152, "O 2p": 0.085, "Hf 5s": 0.01, "Hf 6s": 0.007, "Hf 5d": 0.049, "Pb 6p": 0.696}}, "gap_eV": {"r²SCAN": 3.145, "HSE06": 3.711, "dielectric-dependent hybrid": 3.863, "that hybrid with spin–orbit coupling": 3.492}, "structure_before_relaxing_A": {"symbols": ["O", "O", "O", "O", "O", "O", "O", "O", "O", "O", "O", "O", "Hf", "Hf", "Hf", "Hf", "Pb", "Pb", "Pb", "Pb"], "cell": [[5.737, 0.0, 0.0], [0.0, 5.737, 0.0], [0.0, 0.0, 8.288035]], "positions": [[1.290825, 1.577675, -0.207207], [4.159325, 1.290825, 0.207207], [1.577675, 4.446175, -0.207207], [4.446175, 4.159325, 0.207207], [0.286842, 0.0, 2.072009], [2.581658, 2.8685, 2.072009], [1.290825, 1.577675, 4.351224], [4.159325, 1.290825, 3.936811], [1.577675, 4.446175, 4.351224], [4.446175, 4.159325, 3.936811], [-0.286842, 0.0, 6.216026], [3.155342, 2.8685, 6.216026], [0.0, 0.0, 0.0], [2.8685, 2.8685, 0.0], [0.0, 0.0, 4.144018], [2.8685, 2.8685, 4.144018], [2.8685, 0.0, 2.072009], [0.0, 2.8685, 2.072009], [2.8685, 0.0, 6.216026], [0.0, 2.8685, 6.216026]]}, "structure_after_relaxing_A": {"symbols": ["O", "O", "O", "O", "O", "O", "O", "O", "O", "O", "O", "O", "Hf", "Hf", "Hf", "Hf", "Pb", "Pb", "Pb", "Pb"], "cell": [[5.737, 0.0, 0.0], [0.0, 5.737, 0.0], [0.0, 0.0, 8.315217]], "positions": [[1.199414, 1.667774, 8.075972], [4.067914, 1.200726, 0.239245], [1.669086, 4.536274, 8.075972], [4.537586, 4.069226, 0.239245], [0.334108, 0.040925, 2.078804], [2.534392, 2.909425, 2.078804], [1.199414, 1.667774, 4.396853], [4.067914, 1.200726, 3.918363], [1.669086, 4.536274, 4.396853], [4.537586, 4.069226, 3.918363], [5.402892, -0.040925, 6.236413], [3.202608, 2.827575, 6.236413], [0.0, 0.0, -0.0], [2.8685, 2.8685, -0.0], [0.0, 0.0, 4.157608], [2.8685, 2.8685, 4.157608], [2.867925, -0.082856, 2.078804], [0.000575, 2.785644, 2.078804], [2.869075, 0.082856, 6.236413], [-0.000575, 2.951356, 6.236413]]}}], "superlattice": {"thicknesses_A": {"PbHfO₃": 22.9, "SrHf₀.₂₅Sn₀.₇₅O₃": 26.3}, "atoms_held": [1, 3, 6, 8, 11, 14, 17, 20, 23, 26, 29, 31, 34, 36, 39, 42, 45, 48, 51, 53, 56, 59, 63, 66, 70, 73, 76, 79, 82, 85, 89, 92, 95, 98, 102, 105, 108, 111, 115, 118], "structure_before_relaxing_A": {"symbols": ["O", "O", "O", "O", "O", "O", "O", "O", "O", "O", "O", "O", "O", "O", "O", "O", "O", "O", "O", "O", "O", "O", "O", "O", "O", "O", "O", "O", "O", "O", "O", "O", "O", "Hf", "Hf", "Hf", "Hf", "Hf", "Hf", "Hf", "Hf", "Hf", "Hf", "Hf", "Pb", "Pb", "Pb", "Pb", "Pb", "Pb", "Pb", "Pb", "Pb", "Pb", "Pb", "O", "O", "O", "O", "O", "O", "O", "O", "O", "O", "O", "O", "O", "O", "O", "O", "O", "O", "O", "O", "O", "O", "O", "O", "O", "O", "O", "O", "O", "O", "O", "O", "O", "O", "O", "O", "O", "O", "O", "Hf", "Hf", "Hf", "Sn", "Sn", "Sn", "Sn", "Sn", "Sn", "Sn", "Sn", "Sn", "Sn", "Sr", "Sr", "Sr", "Sr", "Sr", "Sr", "Sr", "Sr", "Sr", "Sr", "Sr", "Sr", "Sr"], "cell": [[5.737, 0.0, 0.0], [0.0, 5.737, 0.0], [-0.009418, 0.066017, 49.21668]], "positions": [[1.189996, 1.733791, 48.977435], [1.199414, 1.667774, 8.075972], [1.199414, 1.667774, 16.391189], [4.067914, 1.200726, 8.554462], [4.067914, 1.200726, 16.869679], [1.659667, 4.602291, 48.977435], [1.669086, 4.536274, 8.075972], [1.669086, 4.536274, 16.391189], [4.537586, 4.069226, 8.554462], [4.537586, 4.069226, 16.869679], [0.334108, 0.040925, 2.078804], [0.334108, 0.040925, 10.394021], [0.334108, 0.040925, 18.709238], [2.534392, 2.909425, 2.078804], [2.534392, 2.909425, 10.394021], [2.534392, 2.909425, 18.709238], [1.199414, 1.667774, 4.396853], [1.199414, 1.667774, 12.71207], [1.199414, 1.667774, 21.027287], [4.067914, 1.200726, 3.918363], [4.067914, 1.200726, 12.23358], [4.067914, 1.200726, 20.548797], [1.669086, 4.536274, 4.396853], [1.669086, 4.536274, 12.71207], [1.669086, 4.536274, 21.027287], [4.537586, 4.069226, 3.918363], [4.537586, 4.069226, 12.23358], [4.537586, 4.069226, 20.548797], [5.402892, 5.696075, 6.236413], [5.402892, 5.696075, 14.55163], [3.202608, 2.827575, 6.236413], [3.202608, 2.827575, 14.55163], [3.202608, 2.827575, 22.866847], [0.0, 0.0, 0.0], [0.0, 5.737, 8.315217], [0.0, 5.737, 16.630434], [2.8685, 2.8685, 8.315217], [2.8685, 2.8685, 16.630434], [0.0, 5.737, 4.157608], [0.0, 5.737, 12.472825], [0.0, 5.737, 20.788042], [2.8685, 2.8685, 4.157608], [2.8685, 2.8685, 12.472825], [2.8685, 2.8685, 20.788042], [2.867925, 5.654144, 2.078804], [2.867925, 5.654144, 10.394021], [2.867925, 5.654144, 18.709238], [0.000575, 2.785644, 2.078804], [0.000575, 2.785644, 10.394021], [0.000575, 2.785644, 18.709238], [2.869075, 0.082856, 6.236413], [2.869075, 0.082856, 14.55163], [-0.000575, 2.951356, 6.236413], [-0.000575, 2.951356, 14.55163], [-0.000575, 2.951356, 22.866847], [1.263846, 1.620854, 24.625423], [1.260948, 1.641167, 32.733064], [1.25805, 1.66148, 40.840705], [4.117682, 1.267533, 25.164525], [4.114784, 1.287846, 33.272166], [4.111887, 1.308159, 41.379807], [4.118407, 1.262455, 0.270768], [1.617868, 4.479623, 24.622989], [1.61497, 4.499936, 32.73063], [1.612072, 4.520249, 40.838271], [4.471705, 4.126302, 25.162091], [4.468807, 4.146615, 33.269732], [4.465909, 4.166928, 41.377373], [4.47243, 4.121224, 0.268334], [0.361417, 0.074226, 26.933396], [0.358519, 0.094539, 35.041037], [0.355621, 0.114852, 43.148678], [2.47209, 2.960954, 26.928046], [2.469192, 2.981267, 35.035687], [2.466294, 3.00158, 43.143328], [1.254396, 1.628009, 29.237784], [1.251498, 1.648322, 37.345425], [1.2486, 1.668635, 45.453066], [4.119876, 1.272232, 28.649909], [4.116978, 1.292545, 36.75755], [4.11408, 1.312858, 44.865191], [1.612777, 4.495237, 29.245247], [1.609878, 4.51555, 37.352888], [1.606981, 4.535863, 45.460529], [4.478258, 4.13946, 28.657372], [4.47536, 4.159773, 36.765013], [4.472462, 4.180086, 44.872654], [5.374134, 5.67293, 22.854119], [5.371236, 5.693243, 30.96176], [5.368338, 5.713556, 39.069401], [5.36544, 5.733869, 47.177042], [3.260562, 2.806515, 30.967109], [3.257664, 2.826828, 39.07475], [3.254766, 2.847141, 47.182391], [-0.000724, 5.742078, 24.893757], [-0.003622, 5.762391, 33.001398], [-0.00652, 5.782704, 41.109039], [2.867775, 2.873578, 24.893757], [2.864878, 2.893891, 33.001398], [2.86198, 2.914204, 41.109039], [2.8685, 2.8685, -0.0], [-0.002173, 5.752235, 28.947578], [-0.005071, 5.772548, 37.055219], [-0.007969, 5.792861, 45.16286], [2.866326, 2.883735, 28.947578], [2.863428, 2.904048, 37.055219], [2.86053, 2.924361, 45.16286], [2.890844, 5.600718, 26.930285], [2.887946, 5.621031, 35.037926], [2.885048, 5.641344, 43.145567], [5.698733, 2.740253, 26.933057], [5.695835, 2.760566, 35.040698], [5.692936, 2.780879, 43.148339], [2.844706, 0.146438, 22.857229], [2.841809, 0.166751, 30.96487], [2.838911, 0.187064, 39.072511], [2.836012, 0.207377, 47.180152], [0.033921, 3.027216, 30.962099], [0.031023, 3.047529, 39.06974], [0.028125, 3.067842, 47.177381]]}, "structure_after_relaxing_A": {"symbols": ["O", "O", "O", "O", "O", "O", "O", "O", "O", "O", "O", "O", "O", "O", "O", "O", "O", "O", "O", "O", "O", "O", "O", "O", "O", "O", "O", "O", "O", "O", "O", "O", "O", "Hf", "Hf", "Hf", "Hf", "Hf", "Hf", "Hf", "Hf", "Hf", "Hf", "Hf", "Pb", "Pb", "Pb", "Pb", "Pb", "Pb", "Pb", "Pb", "Pb", "Pb", "Pb", "O", "O", "O", "O", "O", "O", "O", "O", "O", "O", "O", "O", "O", "O", "O", "O", "O", "O", "O", "O", "O", "O", "O", "O", "O", "O", "O", "O", "O", "O", "O", "O", "O", "O", "O", "O", "O", "O", "O", "Hf", "Hf", "Hf", "Sn", "Sn", "Sn", "Sn", "Sn", "Sn", "Sn", "Sn", "Sn", "Sn", "Sr", "Sr", "Sr", "Sr", "Sr", "Sr", "Sr", "Sr", "Sr", "Sr", "Sr", "Sr", "Sr"], "cell": [[5.737, 0.0, 0.0], [0.0, 5.737, 0.0], [-0.009418, 0.066017, 49.21668]], "positions": [[1.285283, 1.646061, 48.931903], [1.199414, 1.667774, 8.075972], [1.202495, 1.665311, 16.382855], [4.067914, 1.200726, 8.554462], [4.067532, 1.199739, 16.864776], [1.577363, 4.502951, 48.931767], [1.669086, 4.536274, 8.075972], [1.663527, 4.529455, 16.394108], [4.537586, 4.069226, 8.554462], [4.54332, 4.06393, 16.871743], [0.272319, -0.088777, 2.083017], [0.334108, 0.040925, 10.394021], [0.32535, 0.061544, 18.705371], [2.58207, 2.771841, 2.06836], [2.534392, 2.909425, 10.394021], [2.538417, 2.840991, 18.710067], [1.222305, 1.640835, 4.398341], [1.199414, 1.667774, 12.71207], [1.236529, 1.632568, 21.070804], [4.051861, 1.177687, 3.942872], [4.067914, 1.200726, 12.23358], [4.053138, 1.182396, 20.576778], [1.643529, 4.506299, 4.400697], [1.669086, 4.536274, 12.71207], [1.672895, 4.535157, 21.041382], [4.549802, 4.047665, 3.942931], [4.537586, 4.069226, 12.23358], [4.548036, 4.058205, 20.537938], [5.394438, 5.670922, 6.23829], [5.402892, 5.696075, 14.55163], [3.206161, 2.802652, 6.231764], [3.202608, 2.827575, 14.55163], [3.223778, 2.806301, 22.849344], [0.016123, 0.023607, 0.0028], [0.0, 5.737, 8.315217], [0.003105, 5.738651, 16.629574], [2.8685, 2.8685, 8.315217], [2.86757, 2.877193, 16.629937], [0.005812, 5.761592, 4.162969], [-0.0, 5.737, 12.472825], [0.00175, 5.731664, 20.788114], [2.863762, 2.893418, 4.155933], [2.8685, 2.8685, 12.472825], [2.869227, 2.8899, 20.785951], [2.902842, 5.87254, 2.063126], [2.867925, 5.654144, 10.394021], [2.88014, 5.737803, 18.724367], [-0.033239, 3.004714, 2.063595], [0.000575, 2.785644, 10.394021], [-0.003438, 2.79609, 18.692009], [2.87379, 0.124601, 6.233626], [2.869075, 0.082856, 14.55163], [-0.002232, 2.991993, 6.234037], [-0.000575, 2.951356, 14.55163], [0.020648, 2.924291, 22.85084], [1.277762, 1.611168, 24.631087], [1.260948, 1.641167, 32.733064], [1.257428, 1.66256, 40.841436], [4.122688, 1.268922, 25.161048], [4.114784, 1.287846, 33.272166], [4.111034, 1.30755, 41.379502], [4.095989, 1.235828, 0.213864], [1.645021, 4.501401, 24.653522], [1.61497, 4.499936, 32.73063], [1.613091, 4.521129, 40.839903], [4.461435, 4.139273, 25.196433], [4.468807, 4.146615, 33.269732], [4.467121, 4.166269, 41.377433], [4.491135, 4.093327, 0.220725], [0.359582, 0.083668, 26.935676], [0.358519, 0.094539, 35.041037], [0.353101, 0.116556, 43.148938], [2.471839, 2.947326, 26.931253], [2.469192, 2.981267, 35.035687], [2.469481, 3.000899, 43.143812], [1.252517, 1.628636, 29.241702], [1.251498, 1.648322, 37.345425], [1.244946, 1.672741, 45.450753], [4.118202, 1.268721, 28.657641], [4.116978, 1.292545, 36.75755], [4.109912, 1.308501, 44.873059], [1.616294, 4.496698, 29.242092], [1.609878, 4.51555, 37.352888], [1.610202, 4.540006, 45.454719], [4.481739, 4.134474, 28.659719], [4.47536, 4.159773, 36.765013], [4.476975, 4.177494, 44.878294], [5.387024, 5.711881, 22.84112], [5.372233, 5.690268, 30.962808], [5.368338, 5.713556, 39.069401], [5.373467, 5.732993, 47.182017], [3.260416, 2.807402, 30.968625], [3.257664, 2.826828, 39.07475], [3.248824, 2.854255, 47.182292], [-0.004547, 5.723022, 24.892708], [-0.003622, 5.762391, 33.001398], [-0.006733, 5.783114, 41.109111], [2.873991, 2.875895, 24.898408], [2.864878, 2.893891, 33.001398], [2.862516, 2.914316, 41.108899], [2.863384, 2.883468, 0.001455], [-0.002096, 5.750091, 28.948856], [-0.005071, 5.772548, 37.055219], [-0.006437, 5.794306, 45.164169], [2.866626, 2.88201, 28.949994], [2.863428, 2.904048, 37.055219], [2.860081, 2.924947, 45.163731], [2.88775, 5.602358, 26.935239], [2.887946, 5.621031, 35.037926], [2.884529, 5.64139, 43.14619], [5.699745, 2.728431, 26.940019], [5.695835, 2.760566, 35.040698], [5.694297, 2.781605, 43.14899], [2.846248, 0.147422, 22.861748], [2.842282, 0.166513, 30.965728], [2.838911, 0.187064, 39.072511], [2.843012, 0.204729, 47.177787], [0.033222, 3.027137, 30.963558], [0.031023, 3.047529, 39.06974], [0.026271, 3.074942, 47.176416]]}}, "run_times": ["r²SCAN relaxation of a strained layer in the DFT code, 4 runs (20 atoms): 44 to 314 s each on 16 vCPUs (AMD EPYC, Intel Xeon).", "r²SCAN bands and permittivity of a strained layer in the DFT code, 2 runs (20 atoms): 179 to 337 s each on 16 vCPUs (Intel Xeon).", "r²SCAN, HSE06, dielectric-dependent hybrid and spin–orbit levels of a strained layer in the DFT code, 2 runs (20 atoms): 248 to 260 s each on 16 vCPUs (Intel Xeon).", "r²SCAN relaxation of the superlattice (120 atoms): 406 s on 16 vCPUs (Intel Xeon)."]}